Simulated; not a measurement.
{"title": "HCl replacing CH₃ on (*Si)₃Si(CH₃), on Si(111), with one CH₃ on each top Si atom", "sort": "exchange of an end group", "process": "chemical etching, by neutral molecules or atoms in a vacuum, with no ions, light or solvent", "equation": "(*Si)₃Si(CH₃) + HCl(g) → (*Si)₃SiCl + CH₄(g)", "notation": "A star marks an atom that is bound to the rest of the solid, a dot a dangling bond, and (g) one molecule or atom in the gas.", "surface": "Si(111), with one CH₃ on each top Si atom.", "molecules": ["HCl, hydrogen chloride"], "series": [{"series": "A molecule breaks one of a surface atom's bonds (the proton's relay: none; the surface: Si(111), with one CH₃ on each top Si atom; the site: 1; the bond: to CH₃; the atom's end groups: (CH₃); the atom's bonds to the solid: 3)", "what_changes": "the etchant", "here": "HCl"}, {"series": "A molecule breaks one of a surface atom's bonds (the etchant: HCl; the proton's relay: none; the atom's end groups: (CH₃); the atom's bonds to the solid: 3; the kind of bond: an end group's)", "what_changes": "the surface and its site", "here": "Si(111), with one CH₃ on each top Si atom; site 1; (*Si)₃Si(CH₃); bond to CH₃"}], "method": {"slab": "The slab was cut from the bulk crystal, with 3 bilayers and an H-capped back. The lowest bilayer and its H are held. For this record DFT relaxed all but the 27 held atoms of the slab's 99 (Si₅₄C₉H₃₆), in a periodic cell of 11.53 by 11.53 Å at 120° (1.15 nm²) that is 27.5 Å high. The cell's sides and the held atoms' places were set beforehand, with our DFT code, another plane-wave PAW code.", "dft": "Plane-wave PAW DFT in VASP 6.6.1, with a cutoff of 500 eV, a 2×2 mesh of k-points shifted from Γ by 0.5 and 0.5 of a step, Gaussian smearing of 0.01 eV and a dipole correction. Each gas is one molecule in a box, at the same cutoff. The PAW datasets are VASP's C_GW_new, Cl_h, H_GW and Si, whose projectors are applied in real space on slabs. Structures were converged on r²SCAN+rVV10's own forces, to 0.03 eV/Å unless a doubt says otherwise, by our optimiser, in which a learned potential only chooses the next point. Each energy is then a single point from a fresh start, with its total moment held at a whole number. Where a closed shell on a slab had orbitals that polarise easily, or a narrow gap, a start with opposed moments was tried too, and a triplet if that won, if the gap was narrow or, in r²SCAN+rVV10, if one atom had filled and empty levels close together. A molecule with a small gap was tried at other total moments. Other methods began from r²SCAN+rVV10's moments, and on a slab kept an open shell's total. The lowest state is given, and that search can miss a lower one. The values in HSE06-D3(BJ), rev-vdW-DF2 and RPBE are such single points on r²SCAN+rVV10's structures, and not those methods' own minima or saddles. RPBE has no dispersion term, so can put a state that dispersion binds, as it does a large adsorbed molecule, far too high. Short launches in RPBE start each run, seed its spins, and print the charges of r²SCAN+rVV10's orbitals, which they then hold still. Their energies and forces, of which VASP can warn, aren't used. HSE06's exact exchange is on VASP's coarser grid (PRECFOCK = Fast), which by an estimate puts about 1% of such cases off by 0.02 to 0.05 eV, or over 10% of a small value.", "search": "Paths were searched with the potential PET-MAD (PET-MAD-S 1.6, learned from r²SCAN without spin), with D3(BJ) added. From 1 choice of reacting atoms it relaxed 290 poses with the bonds half made, tried to climb from 8 of them to saddles, and drove the bonds from 30 other starts, and found 20 paths, repeats included. 4 of the lowest paths were then tried in DFT. The record gives one that runs downhill from the gas if there is one, and otherwise the lowest, preferring those without side reactions. Each saddle has a negative curvature in DFT, and was followed down on both sides. A lower path, or another reaction altogether, may exist. Any barrier between the gas and the path's start wasn't searched for in DFT. Beside those counts, a second search from 24 new starts, with another learned potential, offered DFT one further path. The lowest product was also sought by a second search, from new starts.", "clusters": "A value “on a cluster” is the slab's in HSE06-D3(BJ), plus the named method's less HSE06-D3(BJ)'s on CH13ClSi4, which is cut from each structure around the reacting atoms, with H on its 9 cut bonds. A gas is its own cluster. Those runs are PySCF's, all-electron and scalar-relativistic (X2C), with density fitting and no counterpoise correction. The functionals are in x2c-TZVPPall with added diffuse functions, and the VV10 and rVV10 terms are evaluated on densities that were converged without them. CCSD(T) is on restricted Hartree–Fock orbitals in x2c-TZVPPall, with a frozen core, and without the empty natural orbitals that MP2 and HSE06 hardly fill. MP2 adds those orbitals and the step to x2c-QZVPPall with diffuse functions, without extrapolating. Whatever the cluster leaves out, such as most of a molecule's binding by dispersion, stays the hybrid's. As a test of the cut, the change from r²SCAN+rVV10 to HSE06-D3(BJ) in the barrier differs by 0.00 eV between cluster and slab, or 0% of that value. In six steps of deposition, ωB97M-V's values on a cluster lay a mean 0.07 eV (6%) from its values on the whole slab in our DFT code, mostly binding more, and 0.19 eV (25%) for one adsorption.", "zero_point_terms": "They are harmonic, from the vibrations of 10 atoms at and around the reacting bonds, with all the others held. DFT's are from central differences of 0.03 Å, which soften the turning of an X–H, so that a free H₂'s or HF's reads up to about 200i cm⁻¹. "}, "known_errors": ["Where 17 saddles from the same search were set against experiments, mostly for small molecules on silicon and metals, r²SCAN+rVV10's energy from the gas was off by 0.38 eV on average (70% of their mean size), and too low in 16. Against seven measured activation energies of eliminations from silanes, halodisilanes and germanes in the gas, r²SCAN+rVV10 with zero-point terms was off by 0.18 eV on average (8%), and missed our mark on the changes between like reactions (0.28 eV off, or about 100% of their mean size). On those molecules ωB97M-V (7%) and CCSD(T) (5%) met our marks. The highest step of one atom's removal didn't predict the measured activation energies of eight whole etches of Si and SiO₂, and missed our mark. Three of those, all by halogens or their atoms, had a stage for which no path to a stable product was found, and the other five were off by 0.8 eV on average (about 80%). These checks, and any counts of repeated searches, are from calculations in our DFT code, another code. The quickest 26 of 28 steps that were searched afresh in both codes had the same sort of outcome, though in one a search found only a part of the path. Their r²SCAN+rVV10 barriers and other energies differed by a mean 0.018 eV (under 2%), and by at most 0.05 eV but for two reaction energies (0.13 and 0.28 eV), whose searches probably found different products. The other 2 weren't compared.", "In a random 44 steps with a whole barrier, a harder search from another seed moved that by a mean 0.04 eV (3%), and lowered no highest saddle by over 0.05 eV, but in two it found only a barrier 0.3 or 0.5 eV (5 or 48%) higher. Of eight with a partial or stray path, it lowered one by 1.05 eV (75% of those barriers' mean). Of 11 with no barrier, it gave a saddle in one. ", "Energies are electronic ones, extrapolated to no smearing, with no zero-point, thermal or entropy terms and no spin–orbit coupling. They hold for this slab and coverage, and the slab's size wasn't varied for this case."], "doubts": ["Some of these results are doubtful; see the notes after them."], "reacting_bonds": {"mechanism_searched": "The reacting Si atom gains Cl, and the C atom from which it parts gains H.", "site_and_mechanism": "directly", "bonds_to_form": ["Si46–Cl100", "C64–H101"], "bonds_to_break": ["Cl100–H101", "Si46–C64"]}, "outcome": "One saddle was found on the path.", "values": [{"quantity": "barrier", "definition": "The energy of the saddle less that of the path's start.", "eV": {"r²SCAN+rVV10": 2.13, "CCSD(T) on a cluster": 2.35, "HSE06-D3(BJ)": 2.19, "rev-vdW-DF2": 2.02, "RPBE": 2.77, "ωB97M-V on a cluster": 2.17}, "agreement": "The slab's 3 methods with dispersion span 0.17 eV, or 8% of r²SCAN+rVV10's value.", "zero_point_term_to_add_eV": {"r²SCAN+rVV10": 0.05}}, {"quantity": "saddle's energy from the gas", "definition": "The energy of the saddle less that of the reactants apart. It's negative where the saddle lies below the gas's level.", "eV": {"r²SCAN+rVV10": 1.98, "CCSD(T) on a cluster": 2.22, "HSE06-D3(BJ)": 2.04, "rev-vdW-DF2": 1.89, "RPBE": 2.8, "ωB97M-V on a cluster": 2.04}, "agreement": "The slab's 3 methods with dispersion agree on the sign, and span 0.15 eV, or 8% of r²SCAN+rVV10's value. RPBE, without dispersion, has the same sign as r²SCAN+rVV10.", "zero_point_term_to_add_eV": {"r²SCAN+rVV10": 0.07}}, {"quantity": "reverse barrier", "definition": "The energy of the saddle less that of the path's end.", "eV": {"r²SCAN+rVV10": 3.39, "CCSD(T) on a cluster": 3.58, "HSE06-D3(BJ)": 3.42, "rev-vdW-DF2": 3.27, "RPBE": 4.06, "ωB97M-V on a cluster": 3.43}, "agreement": "The slab's 3 methods with dispersion span 0.15 eV, or 4% of r²SCAN+rVV10's value.", "zero_point_term_to_add_eV": {"r²SCAN+rVV10": -0.01}}, {"quantity": "largest rise", "definition": "Each method's own largest rise from one state to a later one, between the reactants and the products, among the states that it calculated. In r²SCAN+rVV10 it's from the path's start to the saddle.", "eV": {"r²SCAN+rVV10": 2.13, "CCSD(T) on a cluster": 2.35, "HSE06-D3(BJ)": 2.19, "rev-vdW-DF2": 2.02, "RPBE": 2.8, "ωB97M-V on a cluster": 2.17}, "agreement": "The slab's 3 methods with dispersion span 0.17 eV, or 8% of r²SCAN+rVV10's value.", "zero_point_term_to_add_eV": {"r²SCAN+rVV10": 0.05}}, {"quantity": "adsorption energy", "definition": "The energy of the path's start less that of the reactants apart. It's negative where the gas binds, before it reacts. Only places near the reacting sites were searched.", "eV": {"r²SCAN+rVV10": -0.15, "CCSD(T) on a cluster": -0.13, "HSE06-D3(BJ)": -0.15, "rev-vdW-DF2": -0.14, "RPBE": 0.03, "ωB97M-V on a cluster": -0.13}, "agreement": "The slab's 3 methods with dispersion agree on the sign, and span 0.01 eV, or 7% of r²SCAN+rVV10's value.", "zero_point_term_to_add_eV": {"r²SCAN+rVV10": 0.03}}, {"quantity": "reaction energy", "definition": "The energy of the products apart less that of the reactants apart. It's negative where the step releases energy. The surface after was relaxed from this path's end, and may not be in its lowest form.", "eV": {"r²SCAN+rVV10": -1.3, "CCSD(T) on a cluster": -1.26, "HSE06-D3(BJ)": -1.28, "rev-vdW-DF2": -1.28, "RPBE": -1.31, "ωB97M-V on a cluster": -1.29}, "agreement": "The slab's 3 methods with dispersion agree on the sign, and span 0.02 eV, or 2% of r²SCAN+rVV10's value. RPBE, without dispersion, has the same sign as r²SCAN+rVV10.", "zero_point_term_to_add_eV": {"r²SCAN+rVV10": 0.07}}, {"quantity": "reaction energy before anything leaves", "definition": "The energy of the path's end less that of the reactants apart.", "eV": {"r²SCAN+rVV10": -1.4, "CCSD(T) on a cluster": -1.36, "HSE06-D3(BJ)": -1.38, "rev-vdW-DF2": -1.38, "RPBE": -1.26, "ωB97M-V on a cluster": -1.39}, "agreement": "The slab's 3 methods with dispersion agree on the sign, and span 0.02 eV, or 1% of r²SCAN+rVV10's value. RPBE, without dispersion, has the same sign as r²SCAN+rVV10.", "zero_point_term_to_add_eV": {"r²SCAN+rVV10": 0.08}}, {"quantity": "desorption energy of what leaves", "definition": "The energy of the products apart less that of the path's end. It includes the surface's relaxation afterwards, and no barrier to it was searched for.", "eV": {"r²SCAN+rVV10": 0.1, "CCSD(T) on a cluster": 0.1, "HSE06-D3(BJ)": 0.1, "rev-vdW-DF2": 0.1, "RPBE": -0.05, "ωB97M-V on a cluster": 0.09}, "agreement": "The slab's 3 methods with dispersion agree on the sign, and span 0.00 eV. RPBE, without dispersion, has the opposite sign to r²SCAN+rVV10.", "zero_point_term_to_add_eV": {"r²SCAN+rVV10": -0.01}}], "rate_constants": {"about": "log₁₀ of rates in s⁻¹ over one saddle at one site, by harmonic transition-state theory. Each takes its method's energies, and r²SCAN+rVV10's quantum vibrations of the atoms that the zero-point terms cover, with those under 50 cm⁻¹ raised to that. The spread is that of the methods with dispersion. It isn't the whole error, since tunnelling, other paths, anharmonic motion and the other atoms' entropy are left out. None is given where a barrier is too low for the theory, or from a molecule that the method binds by under 3kT. They haven't been checked against measurements, and aren't rates of growth or etching.", "tables": [{"of": "From the gas over the saddle. It's for a free site and an ideal gas at 1 Torr, and holds while adsorbed molecules mostly desorb again. None is given where they would mostly fill the site.", "rates": [{"celsius": 25, "log10_per_second": {"r²SCAN+rVV10": -31.4, "CCSD(T) on a cluster": -35.4, "HSE06-D3(BJ)": -32.4, "rev-vdW-DF2": -29.8, "RPBE": -45.3, "ωB97M-V on a cluster": -32.5}, "spread_in_decades": 5.6}, {"celsius": 250, "log10_per_second": {"r²SCAN+rVV10": -16.4, "CCSD(T) on a cluster": -18.6, "HSE06-D3(BJ)": -16.9, "rev-vdW-DF2": -15.4, "RPBE": -24.2, "ωB97M-V on a cluster": -16.9}, "spread_in_decades": 3.2}, {"celsius": 600, "log10_per_second": {"r²SCAN+rVV10": -8.2, "CCSD(T) on a cluster": -9.6, "HSE06-D3(BJ)": -8.6, "rev-vdW-DF2": -7.7, "RPBE": -13.0, "ωB97M-V on a cluster": -8.6}, "spread_in_decades": 1.9}]}, {"of": "From the path's start over the saddle. The molecule can desorb instead, so this doesn't rank gases by how readily they react.", "rates": [{"celsius": 25, "log10_per_second": {"r²SCAN+rVV10": -24.8, "CCSD(T) on a cluster": -28.5, "HSE06-D3(BJ)": -25.8, "rev-vdW-DF2": -22.9, "RPBE": null, "ωB97M-V on a cluster": -25.4}, "spread_in_decades": 5.6}]}, {"of": "Backwards from the path's end over the saddle. The molecule can desorb instead, so this doesn't rank gases by how readily they react.", "rates": [{"celsius": 25, "log10_per_second": {"r²SCAN+rVV10": -46.5, "CCSD(T) on a cluster": -49.7, "HSE06-D3(BJ)": -47.1, "rev-vdW-DF2": -44.5, "RPBE": null, "ωB97M-V on a cluster": -47.3}, "spread_in_decades": 5.2}]}]}, "notes": ["A separate search over sites and conformers found no product of this equation alone that lies more than 0.05 eV below this path's."], "states": {"about": "All of these are r²SCAN+rVV10's, unless a key names another method. An atom's number is its place in the cell, and a bonded neighbour is any atom within about 1.3 times the sum of the covalent radii, which at a saddle can be a mere contact. Energies count from the surface before the step, with any arriving gas far away. An imaginary wavenumber is from DFT's curvature along a direction that the optimiser's model gave, so its size is roughly a lower limit. Stiff vibrations are the harmonic ones above 1300 cm⁻¹, of the atoms around the reacting bonds alone. A slab's gap and edges are those of the whole thin slab at its k-points, surface states and underside included, so they aren't the material's own. Those points omit Γ, so they can overstate even the slab's gap, and serve only to compare states. Where a molecule has no bound empty level, its LUMO is a state of its box. The dipole is the whole cell's, and is positive where its positive end is on top. Bader's charges are left out where their basins were doubtful, and on a slab with covalent bonds between like atoms, where their signs can mislead. Hirshfeld's are on another scale, and are usually several times smaller. ", "in_order": [{"state": "the surface before the step", "is": "a minimum", "lengths_Å": {"Si46–C64": 1.91}, "stiff_vibrations_per_cm": [1446, 1448, 3024, 3109, 3111], "bonded_neighbours_Å": {"Si46": "C64 1.91, Si37 2.36, Si45 2.36, Si43 2.36", "C64": "H66 1.09, H65 1.09, H67 1.09, Si46 1.91"}, "hirshfeld_charges_e": {"Si46": 0.1, "C64": -0.2}, "gap_eV": {"r²SCAN+rVV10": 1.38, "HSE06-D3(BJ)": 1.81}, "band_edges_from_the_vacuum_eV": {"r²SCAN+rVV10": {"highest_filled": -4.1, "lowest_empty": -2.71}, "HSE06-D3(BJ)": {"highest_filled": -4.37, "lowest_empty": -2.56}}, "dipole_e_Å": 0.59}, {"state": "the arriving gas", "is": "a molecule of HCl", "lengths_Å": {"Cl100–H101": 1.28}, "stiff_vibrations_per_cm": [2979], "bonded_neighbours_Å": {"Cl100": "H101 1.28", "H101": "Cl100 1.28"}, "hirshfeld_charges_e": {"Cl100": -0.11, "H101": 0.11}, "homo_lumo_gap_eV": {"r²SCAN+rVV10": 7.79, "HSE06-D3(BJ)": 8.3}}, {"state": "the path's start", "is": "a minimum", "energy_eV": -0.15, "lengths_Å": {"Si46–Cl100": 5.45, "C64–H101": 2.4, "Cl100–H101": 1.28, "Si46–C64": 1.91}, "stiff_vibrations_per_cm": [1447, 1451, 2873, 3009, 3100, 3105], "bonded_neighbours_Å": {"Si46": "C64 1.91, Si45 2.35, Si37 2.35, Si43 2.35", "C64": "H66 1.09, H67 1.09, H65 1.09, Si46 1.91", "Cl100": "H101 1.28", "H101": "Cl100 1.28"}, "hirshfeld_charges_e": {"Si46": 0.1, "C64": -0.2, "Cl100": -0.1, "H101": 0.09}, "gap_eV": {"r²SCAN+rVV10": 1.38, "HSE06-D3(BJ)": 1.81}, "dipole_e_Å": 0.36}, {"state": "the saddle", "is": "a saddle", "energy_eV": 1.98, "lengths_Å": {"Si46–Cl100": 3.55, "C64–H101": 1.12, "Cl100–H101": 2.19, "Si46–C64": 2.67}, "angles_deg": {"H101–Cl100–Si46": 30, "C64–Si46–Cl100": 56, "Cl100–H101–C64": 127, "Si46–C64–H101": 42}, "stiff_vibrations_per_cm": [1345, 1451, 1482, 2638, 3067, 3179, 3188], "bonded_neighbours_Å": {"Si46": "Si43 2.33, Si45 2.33, Si37 2.33", "C64": "H66 1.08, H67 1.09, H65 1.09, H101 1.12", "Cl100": "none", "H101": "C64 1.12"}, "hirshfeld_charges_e": {"Si46": 0.17, "C64": -0.13, "Cl100": -0.32, "H101": 0.01}, "gap_eV": {"r²SCAN+rVV10": 1.08, "HSE06-D3(BJ)": 1.53}, "dipole_e_Å": 0.04}, {"state": "the path's end", "is": "a minimum", "energy_eV": -1.4, "lengths_Å": {"Si46–Cl100": 2.13, "C64–H101": 1.09, "Cl100–H101": 3.12, "Si46–C64": 5.96}, "bonded_neighbours_Å": {"Si46": "Cl100 2.13, Si37 2.35, Si45 2.35, Si43 2.35", "C64": "H65 1.09, H67 1.09, H101 1.09, H66 1.09", "Cl100": "Si46 2.13", "H101": "C64 1.09"}, "hirshfeld_charges_e": {"Si46": 0.1, "C64": -0.16, "Cl100": -0.07, "H101": 0.03}, "gap_eV": {"r²SCAN+rVV10": 1.38, "HSE06-D3(BJ)": 1.81}, "dipole_e_Å": 0.41}, {"state": "the surface after the step", "is": "a minimum", "lengths_Å": {"Si46–Cl100": 2.13}, "bonded_neighbours_Å": {"Si46": "Cl100 2.13, Si37 2.35, Si45 2.35, Si43 2.35", "Cl100": "Si46 2.13"}, "hirshfeld_charges_e": {"Si46": 0.1, "Cl100": -0.07}, "gap_eV": {"r²SCAN+rVV10": 1.38, "HSE06-D3(BJ)": 1.81}, "band_edges_from_the_vacuum_eV": {"r²SCAN+rVV10": {"highest_filled": -4.36, "lowest_empty": -2.99}, "HSE06-D3(BJ)": {"highest_filled": -4.66, "lowest_empty": -2.85}}, "dipole_e_Å": 0.41}, {"state": "the leaving gas", "is": "a molecule of CH₄", "lengths_Å": {"C64–H101": 1.09}, "bonded_neighbours_Å": {"C64": "H65 1.09, H66 1.09, H67 1.09, H101 1.09", "H101": "C64 1.09"}, "hirshfeld_charges_e": {"C64": -0.16, "H101": 0.04}, "homo_lumo_gap_eV": {"r²SCAN+rVV10": 9.67, "HSE06-D3(BJ)": 10.15}}]}, "structures": {"about": "Positions in Å of the reacting groups and the atoms that hold them, with the vacuum along +z. The minima and saddles are r²SCAN+rVV10's. The slab is periodic in its plane, so two bonded atoms may be printed a cell apart.", "the path's start": "Si37 5.77 5.55 13.76; Si43 1.92 5.55 13.76; Si45 3.84 2.21 13.76; Si46 3.84 4.43 14.52; C64 3.82 4.44 16.43; H65 2.80 4.29 16.78; H66 4.45 3.64 16.84; H67 4.20 5.40 16.81; Cl100 2.66 5.48 19.74; H101 3.19 4.99 18.68", "the saddle": "Si37 5.82 5.58 13.73; Si43 1.85 5.59 14.05; Si45 3.85 2.15 13.73; Si46 3.85 4.43 14.24; C64 4.66 3.96 16.74; H65 4.18 3.21 17.36; H66 5.45 3.53 16.14; H67 5.01 4.79 17.35; Cl100 2.07 5.44 17.13; H101 3.78 4.43 16.21", "the path's end": "Si37 5.79 5.56 13.75; Si43 1.90 5.56 13.76; Si45 3.84 2.19 13.75; Si46 3.84 4.44 14.44; C64 6.28 3.11 19.72; H65 5.88 2.39 20.44; H66 7.14 2.68 19.21; H67 6.58 4.02 20.24; Cl100 3.85 4.44 16.57; H101 5.51 3.36 18.99"}, "notes_on_the_results": {"doubts": ["Another proposed path, which might be lower, came to nothing in DFT. It reacted in another way first."]}, "run_times": ["search for the step's paths with the learned potential PET-MAD and D3(BJ), 2 runs (101 atoms): 3,987 to 5,554 s each on 16 vCPUs (AMD EPYC, Intel Xeon).", "starts for a second search with the learned potential PET-MAD and D3(BJ), 2 runs (101 atoms): 333 to 751 s each on 8 vCPUs (AMD EPYC).", "searches for saddles and their ends with a learned potential, and not DFT, 2 runs (101 atoms): 131 to 179 s each on one shared H100.", "search for the lowest product with the learned potential PET-MAD and D3(BJ) (101 atoms): 251 s on 16 vCPUs (AMD EPYC).", "first guesses at the step's saddles with the learned potential PET-MAD and D3(BJ) (101 atoms): 517 s on 16 vCPUs (AMD EPYC).", "relaxations with a learned potential, and not DFT (96 atoms): 19 s on one shared H100.", "checks of the proposed structures with the learned potential PET-MAD and D3(BJ) (101 atoms): 29 s on 8 vCPUs (Intel Xeon).", "single points on a second search's paths with the learned potential PET-MAD and D3(BJ) (101 atoms): 35 s on 4 vCPUs (Intel Xeon).", "single points of a molecule or a capped cluster in HSE06-D3(BJ), ωB97M-V, r²SCAN+rVV10, in a triple-zeta basis, in PySCF, 7 runs (2 to 19 atoms): 6 to 137 s each on 8 vCPUs (AMD EPYC).", "CCSD(T) of a molecule or a capped cluster in a triple-zeta basis, with MP2 in a quadruple-zeta one, in PySCF, 7 runs (2 to 19 atoms): 8 to 308 s each on 8 vCPUs (AMD EPYC)."]}